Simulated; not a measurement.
{"formula": "Mg5Au3", "space_group": "I4/mcm", "property": "plasma frequency and Fermi velocity", "method": {"name": "r²SCAN", "program": "The DFT code and BoltzTraP2 26.3.1", "known_error": "In our tests on 28 metals, its plasma frequencies missed the measured ones by 13% in the median and were mostly too high, most of all in the magnets Fe and FeSn, at 1.7 and 2.6 times the measured."}, "notes": ["BoltzTraP2 interpolated the bands from 1188 irreducible k-points. The sums over the Fermi surface are at 300 K, without spin–orbit coupling. The plasma frequency is Drude's, unscreened. All electrons are taken to have one mean free path λ, which isn't calculated. Correlations that make electrons heavier are left out."], "caution": "The crystal's structure or ground state is in some doubt; see the notes after the results.", "structure": {"cell": {"a": 10.586, "c": 5.344}, "sites": [["Mg", "4b", 0, 0.5, 0.25], ["Mg", "16k", 0.0806, 0.2204, 0], ["Au", "4a", 0, 0, 0.25], ["Au", "8h", 0.1615, 0.6615, 0]], "relaxed_in": "r²SCAN", "starting_structure": "a calculated one from the Alexandria database"}, "values": {"plasma_frequency_eV": 4.82, "rms_fermi_velocity_1e5_m_per_s": 9.44, "resistivity_times_mean_free_path_1e-16_ohm_m2": 21.0, "lowest_plasma_frequency_eV": 4.7, "highest_plasma_frequency_eV": 4.88, "resistivity_times_mean_free_path_along_best_axis_1e-16_ohm_m2": 21.0, "resistivity_times_mean_free_path_along_worst_axis_1e-16_ohm_m2": 21.0}, "ground_state": {"method": "r²SCAN", "program": "dft", "energy_above_hull_meV_per_atom": 0, "magnetic_order": "none"}, "notes_on_the_results": {"notes": ["The plasma frequency is 4.88 eV in the ab plane and 4.70 along c, with a root mean square of 4.82. On their own k-mesh, these sums have 0.19 states per eV and atom at the Fermi level.", "The remaining notes are on the crystal's structure and ground state.", "Learned potentials relaxed some other structures of this formula and put them higher, and DFT didn't calculate them, so one may still be lower."]}, "run_times": {"this_property": ["r²SCAN single point with band energies, 10 runs (16 atoms, 160 k-points): from 10 s (bands at 42 k-points) to 43 s (bands at 320 k-points) on 16 vCPUs (AMD EPYC), summing to 4.8 min.", "BoltzTraP2, band interpolation and Boltzmann transport, 5 runs (16 atoms, 8 bands): from 8 s (42 irreducible k-points) to 25 s (1,188 irreducible k-points) on 4 vCPUs, summing to 76 s.", "Together these used 82 vCPU-minutes."]}}